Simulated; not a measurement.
{"formula": "TlRe6Se8Cl3", "space_group": "P-1", "property": "band gap", "method": {"name": "HSE06, without phonons or spin–orbit coupling, but for the values that name the coupling", "program": "dft", "known_error": "We have no test on such crystals, and in our tests on other compounds of early transition metals HSE06 was usually wider than the measured gap, mostly an edge of absorption, by 0.4 to 1.0 eV."}, "notes": ["HSE06's band edges were sought on its k-mesh, at points where the ground state's bands lie at or near their edges, and where its own levels pointed to a narrower gap. So a place that symmetry doesn't fix is usually taken from those bands, and is only rough.", "The change that spin–orbit coupling makes to the gap is from HSE06 made self-consistent with it.", "In our tests on five halides of Tl or Pb, HSE06's gap with the coupling was 0.4 to 1.0 eV narrower than the measured one.", "Coordinates of k are in the reciprocal axes of the conventional cell."], "values": {"band_gap_eV": 2.18, "gap_type": "indirect", "valence_top_at": "Γ", "conduction_bottom_at": "near k = (0.29, 0.24, 0.22)", "least_direct_gap_eV": 2.22, "least_direct_gap_at": "near k = (−0.29, 0.25, 0.08)", "band_gap_with_spin_orbit_eV": 2.06, "least_direct_gap_with_spin_orbit_eV": 2.09}, "structure": {"cell": {"a": 9.093, "b": 9.108, "c": 11.182, "alpha": 90.56, "beta": 109.67, "gamma": 94.63}, "sites": [["Tl", "2i", 0.0461, 0.3579, 0.1427], ["Re", "2i", 0.1406, 0.0506, 0.6503], ["Re", "2i", 0.3004, 0.2581, 0.815], ["Re", "2i", 0.3026, 0.2617, 0.5817], ["Re", "2i", 0.3907, 0.992, 0.8366], ["Re", "2i", 0.3926, 0.9916, 0.6035], ["Re", "2i", 0.4426, 0.8006, 0.2318], ["Se", "2i", 0.0626, 0.3111, 0.6329], ["Se", "2i", 0.1437, 0.0474, 0.8765], ["Se", "2i", 0.1559, 0.0557, 0.4207], ["Se", "2i", 0.2316, 0.7943, 0.6747], ["Se", "2i", 0.3693, 0.0635, 0.2139], ["Se", "2i", 0.4462, 0.7872, 0.4585], ["Se", "2i", 0.4486, 0.7879, 0.0078], ["Se", "2i", 0.463, 0.455, 0.7457], ["Cl", "2i", 0.17, 0.7029, 0.1569], ["Cl", "2i", 0.2372, 0.4327, 0.9519], ["Cl", "2i", 0.2478, 0.4404, 0.4202]], "relaxed_in": "r²SCAN", "starting_structure": "a calculated one from the Materials Project"}, "ground_state": {"method": "r²SCAN", "program": "dft", "energy_above_hull_meV_per_atom": 0, "band_gap_eV": 1.7, "band_gap_with_spin_orbit_eV": 1.61, "magnetic_order": "none"}, "run_times": {"this_property": ["HSE06 single point with band energies, 2 runs (36 atoms, 8 k-points): 95 s (bands at 2 k-points) and 2.5 min (bands at 8 k-points) on 32 vCPUs (Intel Xeon).", "HSE06+SOC single point with band energies (36 atoms, 8 k-points, bands at 2 k-points): 5.5 min on 32 vCPUs (AMD EPYC).", "Together these used 5.1 vCPU-hours."]}}